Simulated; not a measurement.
{"formula": "BaLaCuTe3", "space_group": "P2_1/m", "property": "orbital make-up of the electronic states", "method": {"name": "r²SCAN+rVV10, with Löwdin's projections of the states", "program": "our DFT code", "known_error": "In our tests on 61 crystals, our DFT code and VASP agreed within 0.05 eV on a centre and 1 point on a share nine times in ten, but another choice of orbitals often changes a share by 10 to 60% of itself, and typically moves a centre by 0.1 eV, or by 0.3 for an early metal's d and 0.7 for a metal's p."}, "notes": ["Our DFT code projects the states on free atoms' orbitals, made orthogonal by Löwdin's method, and our own script averages over energy, so counts and shares are approximate.", "A shell's centre is the mean energy of the middle 80% of its filled states, over all its element's atoms, and its marks are the means around their 10% and 90% points. Its count includes its share of the bonds, so a formally empty shell has one too.", "Energies are from the valence-band top, and states are counted down to −12 eV, or −17 for Ba 5p, La 5d, Te 5s and Te 5p. A shell may have gaps between its marks, so its centre is a mean and needn't be a level. Weight in a distant band can pull a mark far out, and the centre too.", "The shares of the highest filled and the lowest empty state are means over any states that are degenerate with them. Those within 0.3 eV can differ, since a flatter band nearby can outweigh that state.", "The rest of the states lies in shells that aren't named, such as most elements' outer s, or in no orbital, as between the atoms. Most metals' empty p shells aren't projected on, so their neighbours' counts and shares take in part of that weight.", "The empty d shell of Ba is projected on for the shares, and not for the counts.", "The d shells of Ba and La are wide enough to take in part of the neighbours' states, so their weight in the filled states can be too high.", "The f shell of La is empty in the free atom, so its count is mixed in from other states, and its weight in the filled states depends much on the projection.", "r²SCAN puts the empty f levels of La too low, so their share of the lowest empty states can be too high.", "These states are calculated without spin–orbit coupling, which would split Ba 5p and Te 5p.", "The remaining notes are on the crystal's structure and ground state.", "r²SCAN+rVV10 puts Cu's and Ag's filled d levels too high, so such a compound's gap is typically 0.6 to 1.1 eV too narrow, and can close."], "values": {"filled_shells": {"Ba 5p": {"electrons_per_atom": 6.0, "centre_eV": -13.55, "lower_mark_eV": -13.7, "upper_mark_eV": -13.0}, "La 5d": {"electrons_per_atom": 1.9, "centre_eV": null, "lower_mark_eV": null, "upper_mark_eV": -1.2}, "La 4f": {"electrons_per_atom": 0.2, "centre_eV": -1.47, "lower_mark_eV": -3.9, "upper_mark_eV": -0.4}, "Cu 3d": {"electrons_per_atom": 9.9, "centre_eV": -1.96, "lower_mark_eV": -3.0, "upper_mark_eV": -0.8}, "Te 5s": {"electrons_per_atom": 1.7, "centre_eV": -10.67, "lower_mark_eV": -11.2, "upper_mark_eV": -9.7}, "Te 5p": {"electrons_per_atom": 4.9, "centre_eV": -2.32, "lower_mark_eV": -3.7, "upper_mark_eV": -0.8}}, "shares_within_0.3_eV_of_the_valence_band_top_percent": {"Te 5p": 53, "Cu 3d": 34, "La 5d": 4, "Ba 5d": 4, "La 4f": 2, "the rest": 3}, "shares_within_0.3_eV_of_the_conduction_band_bottom_percent": {"La 5d": 56, "Ba 5d": 27, "Te 5p": 8, "La 4f": 3, "Cu 3d": 1, "the rest": 5}, "shares_of_the_highest_filled_state_percent": {"Te 5p": 55, "Cu 3d": 35, "Ba 5d": 4, "La 5d": 3, "La 4f": 2, "the rest": 1}, "shares_of_the_lowest_empty_state_percent": {"La 5d": 55, "Ba 5d": 28, "Te 5p": 7, "Cu 3d": 2, "La 4f": 1, "the rest": 6}}, "structure": {"cell": {"a": 9.618, "b": 4.508, "c": 9.846, "beta": 102.8}, "sites": [["Ba", "2e", 0.1793, 0.25, 0.2421], ["La", "2e", 0.6716, 0.25, 0.1656], ["Cu", "2e", 0.0811, 0.25, 0.5901], ["Te", "2e", 0.1022, 0.25, 0.864], ["Te", "2e", 0.5647, 0.25, 0.8255], ["Te", "2e", 0.8009, 0.25, 0.4869]], "relaxed_in": "r²SCAN+rVV10", "starting_structure": "a calculated one from the Alexandria database"}, "ground_state": {"method": "r²SCAN+rVV10", "program": "our DFT code", "energy_above_hull_meV_per_atom": 32, "magnetic_order": "none"}, "notes_on_the_results": {"notes": ["Part of La 5d lies far down, among the s bands, which pull its lower mark down to −9.2 eV, and can pull its centre too, which comes out at −2.94 eV, so neither is given as a value.", "The highest energy at which Ba 5p holds most of the states is −13.37 eV, and the next band begins 1.85 eV above that.", "The remaining notes are on the crystal's structure and ground state.", "The crystal lies 32 meV per atom above another structure of this formula, a measured one (COD 1522269) in space group Pnma."]}, "run_times": {"this_property": ["Our DFT code, r²SCAN+rVV10 single point with density of states, 2 runs (12 atoms, 63 k-points, 432-point k-mesh for the density of states): 46 s each on 16 vCPUs (AMD EPYC).", "Of these, the runs added for the analysis of the shells (methods run: r²SCAN+rVV10) used 12 vCPU-minutes.", "Of these, the runs added for the analysis of the band edges (methods run: r²SCAN+rVV10) used 12 vCPU-minutes.", "A calculation may also rest on runs that weren't added for it."]}}